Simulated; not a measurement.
{"formula": "CaSc2O4", "space_group": "Cmcm", "property": "elastic stiffness", "method": {"name": "r²SCAN, from the stresses under strains of about 1% with the atoms relaxed, at 0 K", "program": "dft", "known_error": "In our tests of r²SCAN on semiconductors and insulators without moments, the bulk modulus was typically 6% from the measured one (167 crystals), and the shear modulus 4%, mostly too high (57)."}, "notes": ["The constants are the independent ones, in Voigt's notation, with x along a and y in the plane of a and b.", "The first three moduli are a polycrystal's, as Hill's means of Reuss's and Voigt's bounds, and they give the sound speeds and the Debye temperature. The hydrostatic bulk modulus is a single crystal's, in the limit of zero pressure. The minimum conductivity is Cahill's estimate of what vibrations alone would carry in the same solid fully disordered, at high temperature, and isn't the crystal's.", "An elastically stable crystal can still have unstable vibrations.", "The remaining notes are on the crystal's structure and ground state.", "The gap in r²SCAN is typically 20 to 30% too narrow, by our tests."], "values": {"bulk_modulus_GPa": 162, "shear_modulus_GPa": 89.9, "young_modulus_GPa": 228, "poisson_ratio": 0.27, "elastically_stable": true, "elastic_constants_GPa": {"C11": 354, "C12": 75.1, "C13": 71.5, "C22": 294, "C23": 124, "C33": 268, "C44": 104, "C55": 58.4, "C66": 90.3}, "density_g_per_cm3": 3.89, "hydrostatic_bulk_modulus_GPa": 161, "bulk_modulus_bounds_GPa": [161, 162], "shear_modulus_bounds_GPa": [86.4, 93.5], "universal_anisotropy_index": 0.42, "bulk_over_shear_modulus": 1.8, "young_moduli_along_x_y_z_GPa": [327, 231, 211], "linear_compressibilities_along_x_y_z_per_TPa": [1.95, 1.93, 2.32], "longitudinal_sound_speed_km_per_s": 8.51, "transverse_sound_speed_km_per_s": 4.81, "mean_sound_speed_km_per_s": 5.35, "debye_temperature_K": 699, "minimum_lattice_thermal_conductivity_W_per_m_K": 1.9}, "measured": ["Measured on CaSc2O4 (Pnma): density 3.89 g/cm³."], "structure": {"cell": {"a": 3.111, "b": 10.277, "c": 10.363}, "sites": [["Ca", "4c", 0, 0.1121, 0.25], ["Sc", "8f", 0, 0.3663, 0.0724], ["O", "4a", 0, 0, 0], ["O", "4c", 0, 0.4505, 0.25], ["O", "8f", 0, 0.2657, 0.61]], "relaxed_in": "r²SCAN", "starting_structure": "a calculated one from the Alexandria database"}, "ground_state": {"method": "r²SCAN", "program": "dft", "energy_above_hull_meV_per_atom": 16, "magnetic_order": "none"}, "notes_on_the_results": {"notes": ["The remaining notes are on the crystal's structure and ground state.", "The crystal lies 16 meV per atom above another structure of this formula, a measured one (COD 1528585) in space group Pnma."]}, "run_times": {"this_property": ["r²SCAN relaxation in a fixed cell for the elastic constants, 7 runs (14 atoms, 108 k-points): from 6 s (1 step) to 13 s (5 steps) on 16 vCPUs (AMD EPYC), summing to 78 s."]}}